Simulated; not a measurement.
{"formula": "CrNi2Pt3", "space_group": "Cmmm", "property": "electric field gradients and quadrupole couplings", "method": {"name": "r²SCAN", "program": "our DFT code", "known_error": "These runs use our DFT code's usual PAW data, as the ground state did."}, "notes": ["The gradients are for atoms at rest. Vzz is the tensor's principal value of largest size. A coupling is the size of eQVzz/h, for the isotope's tabulated quadrupole moment Q (Stone, IAEA, INDC(NDS)-0833, 2021). A site's number counts its element's sites in the structure's order.", "Spin–orbit coupling is left out, which can move the gradients at and beside Pt. In our tests it moved some heavy elements' by next to nothing, and Bi's in Bi₂Se₃ by over half.", "The remaining notes are on the crystal's structure and ground state.", "r²SCAN puts the magnetic metals Cr, Fe and Co too low in energy beside many of their compounds, so one that has been made can seem unstable, most of all where that element is among its competing phases.", "r²SCAN can give a metal moments that are too large, or that the real one lacks, and can choose the wrong order."], "caution": "Some of these results are doubtful; see the notes after them.", "structure": {"cell": {"a": 3.844, "b": 11.532, "c": 7.3}, "sites": [["Cr", "4i", 0, 0.3349, 0], ["Ni", "2a", 0, 0, 0], ["Ni", "2d", 0, 0, 0.5], ["Ni", "4j", 0, 0.3304, 0.5], ["Pt", "4l", 0, 0.5, 0.2552], ["Pt", "8n", 0, 0.1661, 0.2521]], "relaxed_in": "r²SCAN", "starting_structure": "a calculated one from the Alexandria database"}, "values": {"sites": {"Cr": {"Vzz_1e21_V_per_m2": 1.43, "asymmetry": 0.31, "isotope": "53Cr", "quadrupole_coupling_size_MHz": 5.2, "highest_NQR_line_MHz": 2.64}, "Ni1": {"Vzz_1e21_V_per_m2": 6.92, "asymmetry": 0.08, "isotope": "61Ni", "quadrupole_coupling_size_MHz": 27.1, "highest_NQR_line_MHz": 13.6}, "Ni2": {"Vzz_1e21_V_per_m2": null}, "Ni3": {"Vzz_1e21_V_per_m2": null}, "Pt1": {"Vzz_1e21_V_per_m2": 7.54, "asymmetry": 0.07, "Vzz_axis": "along c"}, "Pt2": {"Vzz_1e21_V_per_m2": 7.22, "asymmetry": 0.15}}}, "ground_state": {"method": "r²SCAN", "program": "our DFT code", "energy_above_hull_meV_per_atom": 24, "magnetic_order": "ferrimagnetic"}, "notes_on_the_results": {"notes": ["In 10²¹ V/m², Vzz comes out as −3.07 (asymmetry 0.90) at Ni2 and −2.5 (asymmetry 0.34) at Ni3. That isn't given as a value, since it changes much with the k-points.", "By Löwdin's projections in our DFT code, Pt1's d orbitals hold 9.00 electrons, and dxy + dx²−y² − (dxz + dyz)/2 − dz² is −0.07, with z along the axis of Vzz; Pt2's d orbitals hold 8.99 electrons, and dxy + dx²−y² − (dxz + dyz)/2 − dz² is −0.07, with z along the axis of Vzz. These counts move charge from anions to cations, so they compare only between sites with like neighbours, and to about 0.03 electron. A positive imbalance makes Vzz more positive, but uneven p orbitals, which aren't counted, often outweigh it.", "The gradient at Pt1 and Pt2 is what is left of large parts that cancel.", "The gradient at Ni1 is less sure than the known error says. In our repeats of gradients over 0.3 × 10²¹ V/m² that passed our other checks, our DFT code's and VASP's sizes differed by over a quarter at 17 of 48 sites of Ni, against 4% of the sites of most other elements.", "At Cr and Ni1, a coarser mesh of k-points may change the gradient by up to a quarter, or by 0.04 × 10²¹ V/m² where it is small.", "We haven't compared a gradient at Pt1 and Pt2 with measurement, so the known error doesn't cover it.", "The gradients are those of the magnetic state, whose order, uneven filling of the orbitals or slight distortion can give a site a gradient or an asymmetry that the structure's symmetry forbids. Where it makes a site's atoms differ, the largest is given. Vzz runs from +5.93 to +7.54 at Pt1, from +6.35 to +7.22 at Pt2, from +0.13 to +1.43 at Cr and from +3.47 to +6.92 at Ni1. An NQR line leaves out the hyperfine field of that order, which would split it.", "Where the asymmetry is near 1, Vzz's sign and axis say little."]}, "run_times": {"this_property": ["Our DFT code, r²SCAN single point with electric field gradients (24 atoms, 576 k-points, spin-polarised): 16 min on 16 vCPUs (Intel Xeon).", "Our DFT code, r²SCAN single point with electric field gradients on a coarser k-mesh as a check (24 atoms, 324 k-points, spin-polarised): 5.5 min on 16 vCPUs (Intel Xeon).", "Our DFT code, r²SCAN single point (24 atoms, 324 k-points, spin-polarised): 3.9 min on 16 vCPUs (AMD EPYC).", "Together these used 6.9 vCPU-hours."]}}